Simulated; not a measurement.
{"formula": "BaAgSn", "space_group": "P6_3/mmc", "property": "electric field gradients and quadrupole couplings", "method": {"name": "r²SCAN", "program": "dft", "known_error": "In our tests on 74 crystals, none a known magnet or with a U, 83 quadrupole couplings lay typically 10% from the measured ones, but small ones can be far off, and in four salts with nearly degenerate d orbitals Fe's Mössbauer splittings were mostly 1.6 to 3 times too large."}, "notes": ["The gradients are for atoms at rest. Vzz is the tensor's principal value of largest size. A coupling is the size of eQVzz/h, for the isotope's tabulated quadrupole moment Q (Stone, IAEA, INDC(NDS)-0833, 2021).", "Spin–orbit coupling is left out, which can move the gradients at and beside Sn. In our tests it moved some heavy elements' by next to nothing, and Bi's in Bi₂Se₃ by over half.", "The gradients are those of the magnetic state, whose order, uneven filling of the orbitals or slight distortion can give a site a gradient or an asymmetry that the structure's symmetry forbids. Where it makes a site's atoms differ, the largest is given. An NQR line leaves out the hyperfine field of that order, which would split it."], "caution": "Some of these results are doubtful; see the notes after them.", "values": {"sites": {"Ba": {"Vzz_1e21_V_per_m2": -4.58, "asymmetry": 0.0, "Vzz_axis": "along c", "isotope": "137Ba", "quadrupole_coupling_size_MHz": 26.1, "highest_NQR_line_MHz": 13.1}, "Ag": {"Vzz_1e21_V_per_m2": 10.7, "asymmetry": 0.0}, "Sn": {"Vzz_1e21_V_per_m2": -9.73, "asymmetry": 0.0}}}, "structure": {"cell": {"a": 4.784, "c": 9.961}, "sites": [["Ba", "2a", 0, 0, 0], ["Ag", "2c", "1/3", "2/3", 0.25], ["Sn", "2d", "1/3", "2/3", 0.75]], "relaxed_in": "r²SCAN", "starting_structure": "a calculated one, made by putting other elements into a structure from the Materials Project or the Crystallography Open Database and relaxing it with the learned potential PET-OMat"}, "ground_state": {"method": "r²SCAN", "program": "dft", "energy_above_hull_meV_per_atom": 56, "magnetic_order": "ferromagnetic", "kind_of_order_is_decided_in_this_method": false}, "notes_on_the_results": {"notes": ["At Ag and Sn, a coarser mesh of k-points may change the gradient by up to a quarter, or by 0.04 × 10²¹ V/m² where it is small.", "The remaining notes are on the crystal's structure and ground state.", "The crystal lies 56 meV per atom above another structure of this formula, one from OQMD in space group Imm2.", "DFT often gives a metal weak moments that the real one lacks, so this one's may not be real."]}, "run_times": {"this_property": ["r²SCAN single point with electric field gradients, 2 runs (6 atoms, spin-polarised): 30 s (1,183 k-points) and 50 s (2,601 k-points) on 16 vCPUs (Intel Xeon)."]}}